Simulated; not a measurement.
{"formula": "Ba3NbF10", "space_group": "Cmcm", "property": "electronic permittivity and Born charges", "method": {"name": "HSE06 perturbation theory, with the ions held, on the structure from r²SCAN, in its magnetic order", "program": "dft", "known_error": "In our tests of HSE06 on 15 magnetic insulators, beside four in which it gave no value or didn't finish, the electronic permittivity was typically 6% from the measured one, and no crystal's mean error was much over 10%, except in two compounds of Eu, whose values were 20 and 51% too high, but no tested crystal had a moment on a 4d or 5d metal."}, "notes": ["The indices and the reflectance, at normal incidence, hold well below the gap and above the vibrations, and the polarisability is by Clausius and Mossotti's relation. A single permittivity is a mean over directions, and the single index and the reflectance follow from the mean electronic permittivity. The principal indices are listed lowest first, and the birefringence is their spread.", "Tensors have x along a and y in the plane of a and b, and a Born tensor is that of the atom at its site's listed position, with a row for each direction of the field. An element's sites are numbered in the structure's order.", "The structure's stability wasn't tested in HSE06.", "The remaining notes are on the crystal's structure and ground state.", "r²SCAN can choose the wrong magnetic order, or give one to a crystal that really has none."], "caution": "The crystal's structure or ground state is in some doubt; see the notes after the results.", "structure": {"cell": {"a": 10.992, "b": 13.168, "c": 6.066}, "sites": [["Ba", "4c", 0, 0.1127, 0.25], ["Ba", "8g", 0.2135, 0.3877, 0.25], ["Nb", "4c", 0, 0.6804, 0.25], ["F", "8e", 0.1387, 0, 0], ["F", "8f", 0, 0.3953, 0.0387], ["F", "8g", 0.1618, 0.5979, 0.25], ["F", "16h", 0.1172, 0.234, 0.5397]], "relaxed_in": "r²SCAN", "starting_structure": "a guess, made by putting other elements into another crystal's structure, and relaxing or resizing it with learned potentials"}, "values": {"electronic_permittivity": 2.43, "refractive_index": 1.56, "principal_refractive_indices": [1.547, 1.562, 1.571], "birefringence": 0.024, "reflectance_below_the_gap": 0.048, "electronic_polarisability_Å3_per_formula_unit": 16.9, "electronic_permittivity_tensor": [[2.44, 0, 0], [0, 2.39, 0], [0, 0, 2.47]], "born_charges_e": [{"site": "Ba1", "mean": 2.69, "tensor": [[2.52, 0, 0], [0, 2.72, 0], [0, 0, 2.82]]}, {"site": "Ba2", "mean": 2.7, "tensor": [[2.87, -0.04, 0], [0.09, 2.56, 0], [0, 0, 2.66]]}, {"site": "Nb", "mean": 4.26, "tensor": [[4.3, 0, 0], [0, 3.71, 0], [0, 0, 4.78]]}, {"site": "F1", "mean": -1.35, "tensor": [[-1.4, 0, 0], [0, -1.33, -0.07], [0, -0.04, -1.31]]}, {"site": "F2", "mean": -1.19, "tensor": [[-1.09, 0, 0], [0, -0.83, -0.44], [0, -0.47, -1.65]]}, {"site": "F3", "mean": -1.19, "tensor": [[-1.39, 0.53, 0], [0.57, -1.22, 0], [0, 0, -0.95]]}, {"site": "F4", "mean": -1.22, "tensor": [[-1.2, 0.29, 0.18], [0.32, -1.2, -0.32], [0.19, -0.26, -1.27]]}]}, "ground_state": {"method": "r²SCAN", "program": "dft", "energy_above_hull_meV_per_atom": 0, "magnetic_order": "ferromagnetic", "kind_of_order_is_decided_in_this_method": false}, "notes_on_the_results": {"notes": ["The remaining notes are on the crystal's structure and ground state.", "The magnetic order is undecided, since the lowest states are too close to rank with confidence.", "The gap depends on the order: in r²SCAN and on the same k-points, another state, with opposed spins and no net moment, has a gap that is 0.06 eV wider.", "Without a U, the gap in r²SCAN of a compound with moments on an open d shell can be several times too narrow."]}, "run_times": {"this_property": ["HSE06 single point (28 atoms, 12 k-points, spin-polarised): 38 s on 16 vCPUs (AMD EPYC).", "HSE06 DFPT permittivity and Born charges with their ground state (28 atoms, 12 k-points, further k-points of its own for the field's response, spin-polarised): 4.7 min on 32 vCPUs (AMD EPYC).", "Together these used 2.7 vCPU-hours."]}}